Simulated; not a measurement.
{"formula": "K2LaPuSe4", "space_group": "P2/m", "property": "effective masses", "method": {"name": "r²SCAN+rVV10 without spin–orbit coupling or phonons, as the bare bands' conductivity masses, averaged over each edge's carriers at 300 K", "program": "The DFT code and BoltzTraP2 26.3.1"}, "notes": ["A carrier's mass is the harmonic mean over directions.", "The distance to the next band is the least at one k-point, among the states within 0.1 eV of the edge.", "A density-of-states mass is that of one band with both spins which would hold as many carriers.", "The moments are held in their order, which a real crystal may have lost at 300 K. Another order, even of nearly the same energy, can halve or double a heavy mass.", "In reality an actinide's 5f bands are much changed by spin–orbit coupling and by correlation, which are left out, so the figures for any edge that is made of them are only a rough guide.", "Coordinates of k are in the reciprocal axes of the conventional cell.", "The remaining notes are on the crystal's structure and ground state.", "A partly filled 5f shell has several states in r²SCAN, and a calculation can end in one that is up to 0.1 eV per atom above the lowest, with another gap and another ranking of the magnetic orders.", "r²SCAN puts the filled 5f levels of plutonium too high and the empty ones too low, so the real gap may be much wider than r²SCAN's.", "With spin–orbit coupling a gap in r²SCAN+rVV10 is usually too narrow, so it needn't be nearer the real one than the gap without.", "r²SCAN+rVV10 can choose the wrong magnetic order, or give one to a crystal that really has none."], "caution": "Some of these results are doubtful; see the notes after them.", "structure": {"cell": {"a": 7.566, "b": 4.349, "c": 7.932, "beta": 108.52}, "sites": [["K", "1a", 0, 0, 0], ["K", "1e", 0.5, 0.5, 0], ["La", "1f", 0, 0.5, 0.5], ["Pu", "1g", 0.5, 0, 0.5], ["Se", "2m", 0.2438, 0, 0.715], ["Se", "2n", 0.2689, 0.5, 0.289]], "relaxed_in": "r²SCAN+rVV10", "starting_structure": "a calculated one from the Alexandria database"}, "values": {"electron_mass_mₑ": 11, "electron_masses_by_direction_mₑ": {"along b": 7.0, "at 5° from a": 9.4, "at 5° from the normal to the ab plane": 48}, "electron_density_of_states_mass_mₑ": 7.3, "effective_density_of_conduction_states_at_300_K_per_cm3": 5e+20, "conduction_bottom_at": "zone-boundary point k = (0, 0.5, 0)", "distance_to_the_next_conduction_band_of_its_spin_eV": 0.0, "distance_to_the_conduction_bottom_of_the_other_spin_eV": 0.83, "hole_mass_mₑ": 9.2, "hole_masses_by_direction_mₑ": {"along a": 5.4, "along b": 8.4, "normal to the ab plane": 47}, "hole_density_of_states_mass_mₑ": 3.6, "effective_density_of_valence_states_at_300_K_per_cm3": 1.7e+20, "valence_top_at": "Γ", "distance_to_the_next_valence_band_of_its_spin_eV": 0.01, "distance_to_the_valence_top_of_the_other_spin_eV": 1.15}, "ground_state": {"method": "r²SCAN+rVV10", "program": "dft", "energy_above_hull_meV_per_atom": 2, "magnetic_order": "ferromagnetic", "kind_of_order_is_decided_in_this_method": false}, "notes_on_the_results": {"notes": ["HSE06 puts the conduction bottom at zone-boundary point k = (0.5, 0.5, −0.5), so the electrons' masses may differ from these.", "The gap of these bands, 0.81 eV, is well under HSE06's, 2.10, so their edges may be other states than the real ones, or have other shapes.", "The remaining notes are on the crystal's structure and ground state.", "The ground state's moments on plutonium are the spins alone, without the orbital moments that spin–orbit coupling brings. The real moments on plutonium, and their order, may be quite different, or they may vanish.", "The magnetic order is undecided, since the lowest states are too close to rank with confidence."], "on_the_method": {"known_error": "We have no test on magnets or on bands as narrow as its electrons' and holes', whose masses depend strongly on the functional, and whose real carriers often hop as small polarons."}}, "run_times": {"this_property": ["r²SCAN+rVV10 single point with band energies, 5 runs (8 atoms, 160 k-points, spin-polarised): from 53 s (bands at 320 k-points) to 2.4 min (bands at 304 k-points) on 16 vCPUs, summing to 8.8 min.", "BoltzTraP2, band interpolation and Boltzmann transport (8 atoms, 6 bands, 466 irreducible k-points): 7 s on 4 vCPUs (AMD EPYC).", "Together these used 2.4 vCPU-hours."]}}